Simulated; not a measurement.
{"subject": "Segregation of Si in place of Hf, at charge 0, to the (110) twin boundary of HfO2 (monoclinic)", "series": ["Guests in place of Hf at the (110) twin boundary of HfO2 (monoclinic), in which the guest or its charge changes", "Si in place of Hf, at charge 0, at the grain boundaries of HfO2 (monoclinic), in which the boundary changes"], "method": "Plane-wave PAW r²SCAN, at a cutoff of 540 eV, with no spin–orbit coupling, zero-point energy or entropy. The periodic cell has 324 sites and one guest for every 1.15 nm² of the boundary, 9.5 Å from its images. Its size is fixed, and its second boundary is 16.4 Å away. The learned potential PET-MAD proposed forms at the boundary from 40 starts. r²SCAN relaxed 7 of those forms, mostly the likeliest to be lowest, and then 3 distortions of its lowest. The perfect crystal, in a cell of 240 sites, was searched likewise. Throughout, the perfect crystal included, the guest replaces one Hf atom. It may prefer another sort of site, which isn't compared here. A guest beside a vacancy wasn't tried, and a large one may lie lower there. Relaxations ran to 0.015 eV/Å, looser than the program's default, on 2 k-points with a Gaussian smearing of 0.01 eV. Each energy is a single point, with a search for lower electronic states, extrapolated to no smearing. The other cells' meshes are about as dense. The other methods are such single points on r²SCAN's lowest structures, scaled to their own volume of HfO2: HSE06 (510 eV, lengths × 1), DD-PBE0 (510 eV, lengths × 1.001) and PBEsol (510 eV, lengths × 0.9974). DD-PBE0 is the dielectric-dependent hybrid, with 22.0% of exact exchange, from r²SCAN's ε∞ of the crystal. The hybrids' search is the program's lighter one, without its test of stability. Levels are one-electron energies, averaged over the k-points and counted from the perfect crystal's valence edge in the same method. Up to four near the gap are listed, if they lie in it or have a fifth of their weight near the guest. Neighbours are an element's atoms up to 1.25 times as far as its nearest. A segregation energy is a form's energy less that of the guest's lowest form in the perfect crystal, so a negative one means that the boundary binds it. Whether the guest would dissolve or precipitate isn't tested.", "known_errors": "In our tests on 5 cases in oxides, twice the area moved the lowest segregation energy by 0.07 eV on average (12% of the mean size, and at most 0.29 eV). Harder searches on other potentials found a form over 0.05 eV lower, in the bulk or at the boundary, in none of 12 random cases.", "lab_check": "Our segregation energies in oxides have no lab check, as we found no usable measurement.", "clean_boundary": {"method": "r²SCAN", "crystal": "monoclinic", "disorientation_deg": 91.54, "energy_J_m2": 0.547, "excess_volume_A": 0.09, "roomiest_hole_radius_A": 2.13, "roomiest_hole_radius_in_the_bulk_A": 2.03, "repeat_in_coincidence_cells": 1, "found_by": "A search of 1,166 trials on interatomic potentials, ranked by the learned PET-MAD, varied the grains' slide, the boundary's number of atoms and its repeat, at the crystal's composition. r²SCAN relaxed the lowest candidates, and this is the lowest of those that ended soundly, or the simplest that ties with it. A candidate whose thin grains transformed to their middles fell lower, so this form is metastable in this cell."}, "gap_of_the_perfect_crystal_eV": {"r²SCAN": 4.59, "HSE06": 5.68, "DD-PBE0": 6.15, "PBEsol": 4.0}, "in_the_perfect_crystal": [{"form": "in place of Hf", "r²SCAN": {"site_without_the_guest": {"neighbours": "7 O at a mean 2.15 Å", "Voronoi_volume_A3": 9.2}, "guest_to_neighbours_A": {"O": [1.73, 1.75, 1.81, 1.83, 1.89]}, "guest_Voronoi_volume_A3": 6.8, "largest_move_of_the_host_A": 0.53, "guest_Bader_charge_e": 3.27, "levels": [{"eV": 0.05, "filling": 1.0, "share_on_the_guest": 0.0, "share_within_3.2_A": 0.44}]}, "HSE06": {"levels": [{"eV": 0.03, "filling": 1.0, "share_on_the_guest": 0.0, "share_within_3.2_A": 0.36}]}}], "at_the_boundary": [{"form": "in place of Hf, on the plane (the roomiest site)", "such_places_per_nm2": 5.22, "r²SCAN": {"site_without_the_guest": {"neighbours": "6 O at a mean 2.10 Å", "Voronoi_volume_A3": 9.6}, "guest_off_that_site_A": 0.78, "guest_to_neighbours_A": {"O": [1.62, 1.65, 1.66, 1.66]}, "guest_Voronoi_volume_A3": 7.7, "largest_move_of_the_host_A": 0.71, "guest_Bader_charge_e": 3.3, "levels": [], "segregation_energy_eV": -1.21}, "HSE06": {"levels": []}}, {"form": "in place of Hf, 3.5 Å from the plane (the tightest site)", "such_places_per_nm2": 5.22, "r²SCAN": {"site_without_the_guest": {"neighbours": "7 O at a mean 2.15 Å", "Voronoi_volume_A3": 9.2}, "guest_off_that_site_A": 0.93, "guest_to_neighbours_A": {"O": [1.62, 1.65, 1.66, 1.66]}, "guest_Voronoi_volume_A3": 7.7, "largest_move_of_the_host_A": 0.53, "guest_Bader_charge_e": 3.3, "levels": [], "segregation_energy_eV": -1.2}}, {"form": "off its site, 3.5 Å from the plane, with one Hf site left empty 1.5 Å away", "such_places_per_nm2": 5.22, "r²SCAN": {"site_without_the_guest": {"neighbours": "7 O at a mean 2.15 Å", "Voronoi_volume_A3": 9.2}, "guest_off_that_site_A": 1.5, "guest_to_neighbours_A": {"O": [1.61, 1.62, 1.66, 1.67]}, "guest_Voronoi_volume_A3": 7.7, "largest_move_of_the_host_A": 0.64, "guest_Bader_charge_e": 3.31, "levels": [], "segregation_energy_eV": -1.19}}, {"form": "in place of Hf, 1.4 Å from the plane", "such_places_per_nm2": 5.22, "r²SCAN": {"site_without_the_guest": {"neighbours": "7 O at a mean 2.15 Å", "Voronoi_volume_A3": 9.3}, "guest_off_that_site_A": 0.66, "guest_to_neighbours_A": {"O": [1.65, 1.66, 1.68, 1.72]}, "guest_Voronoi_volume_A3": 7.4, "largest_move_of_the_host_A": 0.51, "guest_Bader_charge_e": 3.29, "levels": [], "segregation_energy_eV": -0.5}}, {"form": "in place of Hf, 1.8 Å from the plane", "such_places_per_nm2": 5.22, "r²SCAN": {"site_without_the_guest": {"neighbours": "7 O at a mean 2.14 Å", "Voronoi_volume_A3": 9.3}, "guest_off_that_site_A": 0.33, "guest_to_neighbours_A": {"O": [1.7, 1.77, 1.78, 1.8, 1.84]}, "guest_Voronoi_volume_A3": 6.7, "largest_move_of_the_host_A": 0.8, "guest_Bader_charge_e": 3.3, "levels": [], "segregation_energy_eV": -0.38}}], "lowest_form": {"segregation_energy_eV": {"r²SCAN": -1.21, "HSE06": -1.2, "DD-PBE0": -1.18, "PBEsol": -0.99}, "agreement": "The methods agree on the sign. In r²SCAN, HSE06, DD-PBE0 and PBEsol the boundary binds the guest. They span 0.22 eV, or 18% of the largest."}, "cohesion": {"method": "The cell is parted at a weak cut, though not the weakest, by 13 Å of vacuum, with a dipole correction, and relaxed. The change in the work of separation is the guest's energy on the faces less that in its lowest form at the boundary (Rice and Wang's measure), so a positive one strengthens it and a negative one embrittles it. This is ideal brittle parting, with no plasticity, and it matters only as far as the guest gathers there. r²SCAN relaxed 4 of the potential's forms on the faces.", "lab_check": "Too few measurements could be compared to pass or fail our changes to cohesion in oxides. r²SCAN had the wrong sign for the only guest with a value, which loose tests find to strengthen Al₂O₃'s boundaries.", "with_the_guest_in_its_lowest_form_on_or_just_under_either_face": {"form": "in place of Hf, 1.2 Å beneath the outermost plane of a face that ends in O", "r²SCAN": {"site_without_the_guest": {"neighbours": "5 O at a mean 2.06 Å"}, "guest_off_that_site_A": 0.72, "guest_to_neighbours_A": {"O": [1.61, 1.63, 1.67, 1.72]}, "guest_Voronoi_volume_A3": 9.2, "largest_move_of_the_host_A": 0.99, "guest_Bader_charge_e": 3.29, "levels": [{"eV": 0.11, "filling": 1.0, "share_on_the_guest": 0.0, "share_within_3.2_A": 0.05}, {"eV": 0.29, "filling": 1.0, "share_on_the_guest": 0.0, "share_within_3.2_A": 0.15}], "segregation_energy_eV": -2.16}, "HSE06": {"levels": [{"eV": 0.28, "filling": 1.0, "share_on_the_guest": 0.0, "share_within_3.2_A": 0.14}, {"eV": 5.37, "filling": 0.0, "share_on_the_guest": 0.0, "share_within_3.2_A": 0.0}, {"eV": 5.55, "filling": 0.0, "share_on_the_guest": 0.0, "share_within_3.2_A": 0.0}]}, "change_in_work_of_separation_eV_per_guest": {"r²SCAN": -0.95, "HSE06": -0.96, "DD-PBE0": -0.97, "PBEsol": -0.88}, "at_this_coverage": {"r²SCAN": {"J_m2": -0.13, "percent_of_the_clean_work": -4.4}}, "agreement": "The methods agree on the sign. In r²SCAN, HSE06, DD-PBE0 and PBEsol it lowers the work of this parting, which may not be the easiest. They span 0.09 eV, or 9% of the largest."}, "with_the_guest_left_where_that_cut_finds_it": {"form": "in place of Hf, 0.9 Å beneath the outermost plane of a face that ends in O", "r²SCAN": {"site_without_the_guest": {"neighbours": "5 O at a mean 2.06 Å"}, "guest_off_that_site_A": 0.47, "guest_to_neighbours_A": {"O": [1.61, 1.68, 1.7, 1.71]}, "guest_Voronoi_volume_A3": 8.6, "largest_move_of_the_host_A": 1.07, "guest_Bader_charge_e": 3.28, "levels": [{"eV": 0.14, "filling": 1.0, "share_on_the_guest": 0.01, "share_within_3.2_A": 0.44}, {"eV": 0.26, "filling": 1.0, "share_on_the_guest": 0.0, "share_within_3.2_A": 0.13}], "segregation_energy_eV": -1.95}, "HSE06": {"levels": [{"eV": 0.22, "filling": 1.0, "share_on_the_guest": 0.0, "share_within_3.2_A": 0.1}, {"eV": 5.34, "filling": 0.0, "share_on_the_guest": 0.0, "share_within_3.2_A": 0.0}, {"eV": 5.5, "filling": 0.0, "share_on_the_guest": 0.0, "share_within_3.2_A": 0.02}, {"eV": 5.56, "filling": 0.0, "share_on_the_guest": 0.0, "share_within_3.2_A": 0.03}]}, "change_in_work_of_separation_eV_per_guest": {"r²SCAN": -0.74, "HSE06": -0.77, "DD-PBE0": -0.77, "PBEsol": -0.71}, "at_this_coverage": {"r²SCAN": {"J_m2": -0.1, "percent_of_the_clean_work": -3.4}}, "agreement": "The methods agree on the sign. In r²SCAN, HSE06, DD-PBE0 and PBEsol it lowers the work of this parting, which isn't the easiest. They span 0.06 eV, or 8% of the largest."}}, "structure": {"about": "The lowest form at the boundary, relaxed in r²SCAN, in Å, from the guest outwards. The boundary is normal to z.", "cell": [[9.748, 7.231, 0.0], [-6.136, 7.231, 0.0], [0.0, 0.0, 32.705]], "atoms": "Si 0.00 0.00 0.00; O 1.27 -0.95 -0.31; O 0.04 0.40 1.60; O -0.56 0.80 -1.34; O -1.33 -1.00 0.09; Hf -1.66 -0.91 2.19; O 1.99 1.06 -1.91; Hf -2.34 -0.77 -1.76; O -0.18 -2.62 1.77; O -1.44 2.83 0.16; Hf 0.99 -3.04 0.07; O 1.59 2.87 0.08; Hf 0.43 0.81 -3.31; O 0.10 -3.04 -1.77; Hf 3.01 -0.66 -1.76; O -2.58 0.89 2.29; O 1.40 -0.99 -3.16; O 2.68 0.92 2.31; O -1.29 -0.51 -3.49; Hf 1.03 0.70 3.61; O -3.37 1.03 -1.68; O 2.43 -2.53 1.74; Hf -2.22 2.80 -1.74; O -0.42 -0.96 3.84; O 3.94 -0.63 0.11; O -3.91 -1.00 -0.23; O 1.00 2.66 3.12; O -2.86 -2.54 1.81; O 2.68 -2.82 -1.68; O -2.61 -2.86 -1.75; Hf 0.14 4.28 0.10; Hf -2.51 2.96 1.92; Hf 3.69 -0.85 2.13; Hf 3.01 2.75 -1.52; Hf 2.76 2.95 1.88; O -1.12 2.48 -3.53; O 2.22 -1.07 3.86; Hf 1.00 -2.79 3.50; O -0.51 -4.57 0.16; O -0.71 4.24 -1.77; Hf 1.19 -2.96 -3.51; O -4.01 2.53 0.35; O 4.08 2.54 0.29; O 1.47 2.58 -3.83; O 4.52 1.01 -1.69; Hf -4.95 0.70 -0.02; Hf -1.66 -4.31 1.92; O -3.06 -1.08 3.90; Hf -1.36 -4.52 -1.89; O -3.92 -1.00 -3.13; O -1.04 4.68 1.78; Hf -4.24 -3.01 0.11; O -1.59 3.22 3.75; O 1.95 4.48 -1.97; O 1.57 4.74 1.85; O 0.27 0.43 -5.32; O 4.04 -0.60 -3.54; O -0.26 1.10 5.31; Hf 0.38 4.28 -3.49; O -0.74 -4.01 3.76; O -5.25 0.46 1.96; O -3.11 -4.67 0.39; Hf -4.27 0.68 3.71; Hf 0.14 4.48 3.51; Hf 5.65 0.75 -0.01; O 5.35 0.42 1.97; O -0.03 -2.56 -5.15; Hf -1.41 -0.83 -5.55; O -3.73 2.60 -3.67; Hf -1.69 -0.59 5.60; O 2.35 1.17 5.31; O -4.19 2.68 3.25; O -0.25 -4.66 -3.70; Hf -4.87 0.78 -3.39; O 3.67 3.24 3.75; O 4.23 2.57 -3.71; Hf -4.15 -3.02 -3.48; O -2.90 1.16 5.38; Hf -4.33 -2.79 3.51; O -5.17 -3.10 -1.69; O 0.52 6.23 -0.28; O -2.38 0.93 -5.76; O -5.50 -2.59 1.73; O 2.62 -2.51 -5.18; O -2.68 -2.50 -5.16; O 4.88 -1.05 3.96; O -6.06 1.01 -1.71; O 0.92 -3.15 5.52; Hf -2.31 2.94 -5.34; O -3.37 -4.55 3.27; O 2.91 0.93 -5.79; O -2.85 -4.66 -3.67; Hf -1.63 2.84 5.76; Hf 5.68 0.81 -3.38; O -6.63 -0.63 0.10; Hf 3.59 -0.60 5.58; Hf 2.97 2.96 -5.34; O -1.73 -2.60 6.04; O 0.12 4.02 5.51; Hf 3.88 -0.84 -5.58; O -2.60 -6.17 -1.66; O -0.88 4.61 -5.14; O -1.76 -6.33 2.33; O -5.71 -1.04 3.94; Hf -1.48 -4.26 -5.40; O 0.58 6.31 -3.19; Hf 2.15 6.54 -1.76; O 1.87 -0.85 6.82; Hf 0.94 0.93 7.09; Hf 1.24 0.70 -7.10; O 1.77 4.75 -5.21; Hf -6.90 -0.85 2.15; Hf -0.80 -4.39 5.77; O 1.29 2.71 -6.69; Hf 6.32 0.69 3.72; O -5.03 0.46 -5.37; Hf 3.64 2.83 5.76; O -0.20 -1.02 -7.34; O 5.02 1.12 5.34; O -0.79 -0.28 7.38; O 1.40 6.18 3.93; O -6.56 -0.52 -3.57; O 3.58 -2.60 6.06; Hf 1.20 -2.74 -6.92; O -3.42 -0.85 6.83; O -4.38 -3.17 5.52; O 5.54 0.45 -5.37; O -5.55 1.11 5.34; O 2.46 -1.06 -7.32; O -5.33 -2.54 -5.15; O -2.83 -1.05 -7.30; O -1.37 3.23 -7.17; O -0.43 2.65 7.56; Hf 1.85 -2.85 7.31; O 2.74 4.63 6.08; O -4.00 2.71 -6.64; Hf -4.04 0.71 -7.13; O -0.52 -3.98 -7.19; O 2.22 2.58 7.49; Hf 0.35 4.48 -6.92; O -2.06 -6.06 5.40; Hf -4.35 0.94 7.12; Hf -4.12 -2.74 -6.91; O -3.08 2.60 7.51; Hf -3.45 -2.85 7.31; Hf 1.01 4.37 7.31; O -3.17 -4.52 -6.66; O 4.50 -0.28 7.38; O -1.55 -6.28 -5.80; Hf -6.71 -0.83 -5.59; O 3.92 3.25 -7.17; O -0.02 1.13 -8.77; O 0.41 -4.57 7.55; Hf -6.99 -0.61 5.60; O 5.10 -1.04 -7.35; O -2.24 -4.62 7.52; Hf -1.45 -0.58 -9.01; O 0.91 0.53 9.12; O -5.48 -1.01 -7.36; O 2.63 1.18 -8.81; O -2.66 1.19 -8.80; O 0.57 -2.42 8.96; O 4.86 2.65 7.56; O 1.02 6.37 6.83; Hf -0.82 -0.70 9.40; Hf 6.23 0.94 7.12; O 1.17 -3.14 -8.93; O -2.08 -2.38 9.01; O -6.08 -0.28 7.40; Hf 6.54 0.70 -7.12; Hf -1.39 2.86 -9.19; O 1.61 6.18 -7.34; Hf 3.84 -0.58 -9.02; O 0.32 4.09 -8.93; O 3.21 -2.38 9.01; Hf -1.71 3.08 9.20; O -1.75 1.08 9.68; O -1.48 -2.58 -9.48; Hf -0.87 -4.14 9.21; O -4.39 0.53 9.13; O -0.28 4.81 8.96; Hf -0.55 -4.37 -9.21; O 5.27 1.13 -8.77; O -5.31 1.14 -8.77; O -4.13 -3.14 -8.93; Hf 3.58 3.08 9.21; O 3.55 1.08 9.68; Hf 3.90 2.86 -9.18; O -4.73 -2.42 8.96; Hf 4.47 -0.71 9.40; O 2.37 4.84 9.01; O 2.14 -0.83 -10.28; O 3.82 -2.59 -9.48; Hf 1.20 0.96 -10.56; O -3.16 -0.82 -10.28; O -0.50 -0.29 -10.80; O -1.82 -6.04 -8.82; O 2.97 4.65 -9.48; O 1.89 2.84 10.50; O 6.20 0.53 9.13; Hf 1.82 0.83 10.92; O 0.37 -0.88 11.17; Hf 1.77 -2.61 10.76; Hf -6.12 -0.71 9.40; Hf -6.75 -0.58 -9.02; Hf 2.10 -2.83 -10.72; O -0.18 2.68 -10.97; Hf -4.09 0.96 -10.57; O -3.41 2.84 10.51; O -2.27 -0.93 11.14; Hf -3.47 0.83 10.93; O -0.76 3.35 10.98; O -0.91 -6.15 9.68; O 2.47 2.63 -10.94; Hf -3.20 -2.83 -10.72; O 3.02 -0.94 11.14; O -2.83 2.63 -10.94; Hf -3.52 -2.61 10.76; O 0.09 -3.88 10.98; Hf 1.26 4.40 -10.72; O -2.56 -4.39 10.51; Hf 0.93 4.62 10.76; O 4.79 -0.29 -10.80; O 0.66 -4.54 -10.98; O -1.99 -4.59 -10.95; O 1.30 6.41 -10.29; O -4.92 -0.89 11.17; O -5.80 -0.28 -10.80; O 4.54 3.35 10.98; O 5.12 2.69 -10.97; Hf 6.50 0.96 -10.56; O 5.67 -0.89 11.17; O 1.16 0.61 -12.58; O 0.85 -2.40 -12.40; O 0.57 1.23 12.61; O -1.82 -2.38 -12.44; Hf -0.55 -0.66 -12.80; Hf -0.89 -0.48 12.83; O -2.10 1.24 12.64; O 2.18 6.29 11.14; Hf 7.12 0.83 10.93; Hf -1.44 3.11 -12.63; O 3.19 1.24 12.64; O 3.48 -2.38 -12.44; O -1.51 1.10 -13.04; O 1.66 -2.92 12.79; O -4.14 0.61 -12.59; Hf -0.60 -4.12 -12.63; O 0.01 4.83 -12.40; Hf -0.88 3.00 12.98; O -4.45 -2.40 -12.39; O -1.03 -2.49 13.19; O 0.81 4.31 12.79; O -4.73 1.23 12.61; Hf 3.85 3.11 -12.62; Hf 4.40 -0.48 12.83; O 2.64 4.85 -12.44; O -3.64 -2.92 12.79; O 3.78 1.10 -13.04; Hf -0.03 -4.23 12.98; Hf 4.74 -0.66 -12.81; O 5.86 1.23 12.61; Hf 4.42 3.00 12.98; O -1.26 -5.99 12.64; O 4.26 -2.49 13.19; Hf -5.85 -0.66 -12.81; O 6.45 0.61 -12.59; Hf -6.18 -0.48 12.83; O -0.67 -6.13 -13.04; O 3.42 4.74 13.19; Hf 1.71 1.05 14.42; O 2.24 2.90 -14.10; Hf 2.05 -2.59 -14.19; O 0.15 -0.33 14.57; O 0.66 -0.85 -14.54; Hf 2.16 0.84 -14.42; O -2.45 -0.66 14.43; O -3.05 2.90 -14.10; O -1.97 -0.93 -14.55; O 2.84 -0.66 14.43; O -0.43 3.33 -14.38; Hf -3.25 -2.59 -14.18; Hf -3.13 0.84 -14.42; Hf -3.58 1.05 14.43; O 0.42 -3.90 -14.38; O -2.21 -4.33 -14.10; O 0.32 2.78 14.68; O 3.32 -0.93 -14.55; Hf 1.21 4.64 -14.18; Hf -2.62 -2.75 14.63; Hf 2.67 -2.75 14.63; O -2.31 2.72 14.71; O 2.98 2.72 14.71; O -4.64 -0.85 -14.54; O 1.16 -4.45 14.68; Hf 1.83 4.48 14.63; O -5.14 -0.33 14.57; O -1.47 -4.51 14.71; O 4.87 3.33 -14.37; O 5.44 -0.33 14.57; O 5.95 -0.85 -14.54; O -4.13 -4.45 14.68; Hf -2.29 -6.39 -14.42; O 2.00 6.57 14.43; O -1.55 1.22 -15.91; O 2.48 6.30 -14.55; Hf 7.01 1.05 14.43; Hf -0.48 -0.46 -16.20; O -1.01 -2.41 16.07; O 1.13 0.99 -16.23; O 3.75 1.22 -15.91; O 1.68 -2.74 -16.25; Hf -0.82 3.12 16.35; O -4.16 0.99 -16.23; O 4.29 -2.41 16.08; Hf 0.02 -4.11 16.35; O -3.61 -2.74 -16.25; O 0.84 4.49 -16.25; Hf 4.81 -0.46 -16.20; O -0.71 -6.01 -15.91; O 3.45 4.82 16.07; Hf -5.78 -0.46 -16.20; Hf 4.47 3.12 -16.35; O 6.43 0.99 -16.23"}, "run_times": ["relaxations with the learned potential PET-MAD, which propose the guest's sites, 3 runs (240 to 324 atoms): 608 to 1,864 s each on 16 vCPUs (AMD EPYC, Intel Xeon).", "r²SCAN relaxation, 16 runs (240 to 324 atoms): 183 to 1,104 s each on 16 vCPUs (AMD EPYC, Intel Xeon, Intel Xeon 6975P-C).", "r²SCAN single point, with a search for lower electronic states, in the DFT code, 2 runs (240 to 324 atoms): 31 to 46 s each on one H200.", "r²SCAN single point, with a search for lower electronic states, in the DFT code (240 atoms): 911 s on 16 vCPUs (Intel Xeon).", "r²SCAN band edges of the perfect crystal (12 atoms): 5 s on 16 vCPUs (AMD EPYC).", "HSE06 stresses of the perfect crystal, for its lattice, in the DFT code (12 atoms): 42 s on 16 vCPUs (AMD EPYC).", "HSE06 single point, with a search for lower electronic states, in the DFT code, 5 runs (240 to 324 atoms): 82 to 247 s each on one H100.", "HSE06 single point, with a search for lower electronic states, in the DFT code, 2 runs (240 to 324 atoms): 90 to 140 s each on one H200.", "HSE06 band edges of the perfect crystal (12 atoms): 14 s on 16 vCPUs (AMD EPYC).", "r²SCAN electronic permittivity of the perfect crystal (12 atoms): 29 s on 16 vCPUs (AMD EPYC).", "DD-PBE0 stresses of the perfect crystal, for its lattice, in the DFT code (12 atoms): 34 s on 16 vCPUs (AMD EPYC).", "DD-PBE0 single point, with a search for lower electronic states, in the DFT code, 4 runs (240 to 324 atoms): 95 to 321 s each on one H100.", "DD-PBE0 single point, with a search for lower electronic states, in the DFT code, 3 runs (240 to 324 atoms): 104 to 276 s each on one H200.", "DD-PBE0 band edges of the perfect crystal (12 atoms): 16 s on 16 vCPUs (AMD EPYC).", "PBEsol stresses of the perfect crystal, for its lattice, in the DFT code (12 atoms): 10 s on 16 vCPUs (AMD EPYC).", "PBEsol single point, with a search for lower electronic states, in the DFT code, 4 runs (240 to 324 atoms): 17 to 42 s each on one H100.", "PBEsol single point, with a search for lower electronic states, in the DFT code, 3 runs (240 to 324 atoms): 18 to 34 s each on one H200.", "PBEsol band edges of the perfect crystal (12 atoms): 4 s on 16 vCPUs (AMD EPYC).", "r²SCAN relaxation, 14 runs (324 atoms): 329 to 2,554 s each on 32 vCPUs (AMD EPYC, Intel Xeon, Intel Xeon 6975P-C).", "r²SCAN relaxation, 13 runs (324 atoms): 26 to 53 s each on one H100.", "r²SCAN single point, with a search for lower electronic states, in the DFT code, 9 runs (324 atoms): 49 to 80 s each on one H100.", "r²SCAN relaxation (324 atoms): 34 s on one H200."]}